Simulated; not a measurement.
{"formula": "C11H9BrCl2O2", "space_group": "P-1", "property": "effective masses", "method": {"name": "r²SCAN+rVV10 without spin–orbit coupling or phonons, as the bare bands' conductivity masses, averaged over each edge's carriers at 300 K", "program": "The DFT code and BoltzTraP2 26.3.1"}, "notes": ["A carrier's mass is the harmonic mean over directions.", "The distance to the next band is the least at one k-point, among the states within 0.1 eV of the edge.", "Coordinates of k are in the reciprocal axes of the conventional cell.", "The remaining notes are on the crystal's structure and ground state.", "In a crystal of molecules, the gap in r²SCAN+rVV10 was typically 35 to 45% narrower than by G₀W₀ in our tests."], "caution": "Some of these results are doubtful; see the notes after them.", "structure": {"cell": {"a": 7.583, "b": 8.787, "c": 9.185, "alpha": 77.68, "beta": 87.94, "gamma": 72.97}, "sites": [["C", "2i", 0.0319, 0.2834, 0.1698], ["C", "2i", 0.1006, 0.6583, 0.3477], ["C", "2i", 0.1731, 0.3622, 0.1065], ["C", "2i", 0.1947, 0.5, 0.167], ["C", "2i", 0.2701, 0.0472, 0.9789], ["C", "2i", 0.2775, 0.3282, 0.9882], ["C", "2i", 0.2915, 0.1993, 0.9091], ["C", "2i", 0.3, 0.9198, 0.9059], ["C", "2i", 0.344, 0.2161, 0.7591], ["C", "2i", 0.352, 0.9435, 0.7583], ["C", "2i", 0.3739, 0.0911, 0.6832], ["H", "2i", -0.0134, 0.2234, 0.0929], ["H", "2i", 0.0186, 0.6536, 0.4471], ["H", "2i", 0.0424, 0.7717, 0.2668], ["H", "2i", 0.0851, 0.6336, 0.7891], ["H", "2i", 0.2429, 0.6479, 0.3746], ["H", "2i", 0.241, 0.0244, 0.0965], ["H", "2i", 0.2908, 0.8021, 0.9651], ["H", "2i", 0.3629, 0.4077, 0.9479], ["H", "2i", 0.4126, 0.1097, 0.5678], ["O", "2i", 0.0931, 0.5217, 0.2872], ["O", "2i", 0.2907, 0.5859, 0.1139], ["Br", "2i", 0.1241, 0.1065, 0.3499], ["Cl", "2i", 0.3667, 0.4002, 0.6596], ["Cl", "2i", 0.3955, 0.7839, 0.6667]], "relaxed_in": "r²SCAN+rVV10", "starting_structure": "a measured one from the Crystallography Open Database"}, "values": {"electron_mass_mₑ": 6.7, "electron_masses_by_direction_mₑ": {"at 11° from [1−10]": 3.8, "at 11° from [11−1]": 7.7, "at 8° from [101]": 18}, "electron_density_of_states_mass_mₑ": 7.2, "effective_density_of_conduction_states_at_300_K_per_cm3": 4.9e+20, "conduction_bottom_at": "near k = (0.14, 0.13, 0.33)", "distance_to_the_next_conduction_band_eV": 0.05, "hole_mass_mₑ": 8.1, "hole_masses_by_direction_mₑ": {"at 13° from [11−1]": 4.3, "at 23° from the normal to the bc plane": 11, "at 15° from [011]": 22}, "hole_density_of_states_mass_mₑ": 9.3, "effective_density_of_valence_states_at_300_K_per_cm3": 7.1e+20, "valence_top_at": "zone-boundary point k = (0.5, 0, 0)", "distance_to_the_next_valence_band_eV": 0.01}, "ground_state": {"method": "r²SCAN+rVV10", "program": "dft", "energy_above_hull_meV_per_atom": 238, "magnetic_order": "none"}, "notes_on_the_results": {"notes": ["HSE06 puts the valence top at zone-boundary point k = (0.5, 0.5, 0.5), so the holes' masses may differ from these.", "The remaining notes are on the crystal's structure and ground state.", "Its volume ends 7% smaller than in the measured structure from which it began. The calculation leaves out thermal and zero-point expansion."], "on_the_method": {"known_error": "We have no test on crystals of molecules or on bands as narrow as its electrons' and holes', whose masses depend strongly on the functional, and whose real carriers often hop as small polarons."}}, "run_times": {"this_property": ["r²SCAN+rVV10 single point with band energies, 6 runs (50 atoms, 18 k-points): from 10 s (bands at 2 k-points) to 1.7 min (bands at 320 k-points) on 16 vCPUs (AMD EPYC), summing to 3.9 min.", "BoltzTraP2, band interpolation and Boltzmann transport (50 atoms, 4 bands, 357 irreducible k-points): 3 s on 4 vCPUs (Intel Xeon).", "Together these used 63 vCPU-minutes."]}}